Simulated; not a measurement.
{"film": "amorphous GeS₂", "gas": "HCl", "method": "Plane-wave PAW DFT in VASP 6.6.1, at Γ, in fixed periodic cells with one neutral molecule or atom of the gas. The learned potential PET-MAD-S 1.6, with D3, proposed the sites and paths, and chose the optimiser's steps. Any structure here was then relaxed on r²SCAN+rVV10's own forces, with a cutoff of 400 eV and VASP's standard PAW datasets for most non-metals. Those settings also gave the vibrations, and leave multiple bonds such as N₂'s about 1% too long. Energies are single points at those structures, with more accurate datasets and a cutoff of 600 eV, in r²SCAN+rVV10, rev-vdW-DF2, PBE0-D3(BJ) and r²SCAN. The last lacks long-range dispersion, and any of them may prefer another site or path than the first's. Spin is assumed to be absent. Energies have no zero-point or thermal term, unless they say so.", "cells": "The film is modelled by 6 periodic cells, with no surface, which were chosen from 10 for a low energy and a wide gap. First a learned NEP potential quenched them from the melt at a median of about 0.5 K/ps under 0.3 GPa, and the learned PET-MAD-S 1.6 annealed those. r²SCAN, in an earlier build of our DFT code, then aged each by keeping whichever of over 100 local disturbances lowered it, and r²SCAN+rVV10 relaxed it to zero stress. This case tried 5 of them, with their atoms relaxed again in VASP.", "check_against_measurements": "This case has no verdict of its own. r²SCAN+rVV10's medians, with zero-point energy, were compared with measurements by marks that were set beforehand. For He, Ne, H₂, O₂, Ar and N₂ in plain, melt-quenched amorphous SiO₂ they're 0.07 eV from silica glass's heats of solution on average, and five bind too strongly. That passes the mark of 0.1 eV, but is 64% of their mean size, so it shows little more than that they're small. SiO₂ of ordinary density that was built by bond switching does the same.", "known_errors": "These are in r²SCAN+rVV10, with percentages of the values' mean size. A case's cells scatter by 0.12 eV (33%) on average, as a standard deviation, so a median of five is itself rough. In cells of 22 films, nearly all of light elements, eight k-points, relaxing at the final settings, or single points in a second code (our DFT code) each moved the value by at most 0.006 eV (under 2%) on average, as did eight copies of the cell with one molecule, in the learned potential. A harder search from another seed found a site more than 0.05 eV lower in 1 of 30 cells, by 0.38 eV (57% of that one).", "film_alone": {"atoms_in_a_cell": {"Ge": 34, "S": 68}, "density_g_per_cm3": 2.72, "median_gap_at_Γ_eV": {"r²SCAN+rVV10": 1.5, "rev-vdW-DF2": 1.31, "PBE0-D3(BJ)": 2.79, "r²SCAN": 1.51}}, "definitions": "A cell's energy of solution is that of moving one molecule or atom from the vacuum to the lowest site found in that cell, and is negative where it binds. The gas has to stay whole, with no new covalent bond, though it may bind to a metal's ion, and H₂O, NH₃, HF and H₂ to any cation. The potential relaxed it from dozens of starts in each cell, and r²SCAN+rVV10 from the lowest few of those. A real film also has rare sites that cells so small lack, which could hold the first of a gas more tightly. The gas's vibrations are harmonic, with the film held. One whose force constant is negative or under 0.05 eV/Å² is listed as soft, and is raised to that wherever it's used. The film's strain energy is that of its atoms as they stand, with the gas taken away, minus the relaxed film's. Two of the film's atoms count as bonded up to 0.33 Å beyond their covalent radii's sum, but not a metal to a metal, Si or Ge, nor two cations that only share an edge. A bond is listed as broken or made only if their distance also changes by more than 0.5 Å.", "cells_with_a_value": 5, "doubts": ["Some of these results are doubtful; see the notes after them."], "free_gas_in_r²SCAN+rVV10": {"bonds_Å": [1.277], "wavenumbers_per_cm": [2950]}, "median_energy_of_solution_eV": {"r²SCAN+rVV10": -0.44, "rev-vdW-DF2": -0.45, "PBE0-D3(BJ)": -0.45, "r²SCAN": -0.2}, "methods_with_dispersion_agree": {"on_the_sign": true, "spread_eV": 0.01, "as_a_percent_of_r²SCAN+rVV10's": 2}, "r²SCAN+rVV10's_median_with_the_gas's_zero-point_energy_eV": -0.4, "by_cell": {"cell 1": {"energy_above_the_free_gas_eV": {"r²SCAN+rVV10": -0.44, "rev-vdW-DF2": -0.43, "PBE0-D3(BJ)": -0.45, "r²SCAN": -0.19}, "r²SCAN+rVV10": {"zero-point_energy_above_the_free_gas's_eV": 0.04, "gas's_wavenumbers_per_cm": [70, 80, 100, 350, 450, 2550], "gas's_bonds_Å": [1.305], "nearest_contacts_Å": "H···S 2.30, H···Ge 3.18, H···S 3.29, H···S 3.35, H···Ge 3.42, Cl···S 3.49", "gas's_Bader_charge": -0.03, "from_its_centre_to_the_untouched_film's_nearest_atom_Å": 3.18, "film's_largest_move_Å": "S 0.20", "film's_strain_energy_eV": 0.04, "film's_bonds_changed": "none", "gas's_atoms_from_its_centre_Å": "Cl -0.03 -0.02 0.00; H 0.97 0.81 -0.10", "film's_atoms_within_4_Å_of_that_centre": "Ge -1.33 2.92 -0.73; S -2.13 -2.80 -0.02; S 0.46 -2.29 -2.66; S 2.48 2.55 0.02; S 0.84 1.51 3.17; S 3.22 -1.21 1.21; S 0.03 -2.03 3.11; Ge -0.34 -3.59 -1.03; S -2.85 2.42 1.02; Ge 1.87 -2.71 2.07"}}, "cell 2": {"energy_above_the_free_gas_eV": {"r²SCAN+rVV10": -0.45, "rev-vdW-DF2": -0.45, "PBE0-D3(BJ)": -0.45, "r²SCAN": -0.2}, "r²SCAN+rVV10": {"zero-point_energy_above_the_free_gas's_eV": 0.04, "gas's_wavenumbers_per_cm": [40, 70, 120, 380, 500, 2480], "gas's_bonds_Å": [1.31], "nearest_contacts_Å": "H···S 2.23, H···Ge 3.02, H···S 3.07, H···S 3.27, Cl···S 3.45, Cl···S 3.45", "gas's_Bader_charge": -0.05, "from_its_centre_to_the_untouched_film's_nearest_atom_Å": 3.38, "film's_largest_move_Å": "S 0.11", "film's_strain_energy_eV": 0.02, "film's_bonds_changed": "none", "gas's_atoms_from_its_centre_Å": "Cl 0.03 0.00 0.02; H -0.96 -0.17 -0.82", "film's_atoms_within_4_Å_of_that_centre": "S -0.40 2.37 -2.46; S 0.91 1.24 3.12; S 3.37 -0.86 0.08; S -2.80 -0.84 -1.89; S -2.88 -1.65 1.38; Ge -2.66 -2.66 -0.61; S -0.69 -3.71 -0.78"}}, "cell 3": {"energy_above_the_free_gas_eV": {"r²SCAN+rVV10": -0.36, "rev-vdW-DF2": -0.34, "PBE0-D3(BJ)": -0.39, "r²SCAN": -0.1}, "r²SCAN+rVV10": {"zero-point_energy_above_the_free_gas's_eV": 0.04, "gas's_wavenumbers_per_cm": [60, 80, 140, 490, 570, 2310], "gas's_bonds_Å": [1.323], "nearest_contacts_Å": "H···S 2.12, H···Ge 2.92, H···Ge 3.08, H···S 3.33, Cl···S 3.37, Cl···S 3.41", "gas's_Bader_charge": -0.08, "from_its_centre_to_the_untouched_film's_nearest_atom_Å": 2.92, "film's_largest_move_Å": "S 0.51", "film's_strain_energy_eV": 0.1, "film's_bonds_changed": "none", "gas's_atoms_from_its_centre_Å": "Cl 0.00 0.00 0.04; H -0.10 0.09 -1.28", "film's_atoms_within_4_Å_of_that_centre": "S -0.40 -0.20 -3.36; S 1.91 0.46 2.78; S 0.12 3.32 0.78; S 0.63 -3.16 -1.25; Ge 1.98 2.37 1.61; Ge -0.77 -2.34 -2.76; S -2.79 -0.19 2.54; Ge 3.61 -0.02 1.42; S 3.50 1.76 0.11; S -2.79 -2.05 -1.92; Ge -2.65 -0.06 -2.99"}}, "cell 4": {"energy_above_the_free_gas_eV": {"r²SCAN+rVV10": -0.43, "rev-vdW-DF2": -0.45, "PBE0-D3(BJ)": -0.46, "r²SCAN": -0.26}, "r²SCAN+rVV10": {"zero-point_energy_above_the_free_gas's_eV": 0.03, "gas's_wavenumbers_per_cm": ["soft", 30, 70, 380, 410, 2570], "gas's_bonds_Å": [1.304], "nearest_contacts_Å": "H···S 2.33, H···Ge 3.47, H···S 3.51, H···S 3.80, H···Ge 3.87, H···S 3.90", "gas's_Bader_charge": -0.06, "from_its_centre_to_the_untouched_film's_nearest_atom_Å": 3.56, "film's_largest_move_Å": "S 0.06", "film's_strain_energy_eV": 0.01, "film's_bonds_changed": "none", "gas's_atoms_from_its_centre_Å": "Cl 0.00 -0.03 0.02; H 0.12 1.01 -0.76", "film's_atoms_within_4_Å_of_that_centre": "S 0.21 2.99 -1.97"}}, "cell 5": {"energy_above_the_free_gas_eV": {"r²SCAN+rVV10": -0.45, "rev-vdW-DF2": -0.47, "PBE0-D3(BJ)": -0.47, "r²SCAN": -0.23}, "r²SCAN+rVV10": {"zero-point_energy_above_the_free_gas's_eV": 0.03, "gas's_wavenumbers_per_cm": ["soft", 40, 70, 330, 350, 2620], "gas's_bonds_Å": [1.301], "nearest_contacts_Å": "H···S 2.37, H···Ge 3.48, H···S 3.48, H···S 3.58, H···S 3.81, H···Ge 3.94", "gas's_Bader_charge": -0.04, "from_its_centre_to_the_untouched_film's_nearest_atom_Å": 3.56, "film's_largest_move_Å": "S 0.06", "film's_strain_energy_eV": 0.01, "film's_bonds_changed": "none", "gas's_atoms_from_its_centre_Å": "Cl 0.02 -0.01 -0.03; H -0.62 0.34 1.05", "film's_atoms_within_4_Å_of_that_centre": "S -1.21 0.75 3.30; S 1.95 2.07 2.64; S -3.16 1.18 -2.08; S -0.13 2.28 -3.25"}}}, "notes_on_the_results": {"doubts": ["The gas broke up or bonded to the film in 45 of the learned potential's 1482 relaxations to a site. Those runs are left out. Many starts force it into tight places, so that share isn't a likelihood. Such a reaction could hold it more tightly, or carry it through in another form."]}, "run_times": ["r²SCAN+rVV10 relaxation and vibrations of the free gas, in VASP (2 atoms): 303 s on 16 vCPUs (Intel Xeon).", "single points in r²SCAN+rVV10, then rev-vdW-DF2, then r²SCAN, then PBE0-D3(BJ), in VASP, 15 runs (2 to 104 atoms): 176 to 8,133 s each on 16 vCPUs (AMD EPYC, Intel Xeon).", "r²SCAN+rVV10 relaxation of the film alone, in VASP, 10 runs (102 atoms): 590 to 2,631 s each on 16 vCPUs (AMD EPYC, Intel Xeon).", "the search for sites and paths with the learned potential PET-MAD-S 1.6, 5 runs (104 atoms): 4,225 to 7,564 s each on 16 vCPUs (AMD EPYC, Intel Xeon).", "r²SCAN+rVV10 relaxation of the gas at a site, in VASP, 20 runs (104 atoms): 418 to 6,522 s each on 16 vCPUs (AMD EPYC, Intel Xeon).", "r²SCAN+rVV10 search for the saddle at a top, in VASP, 45 runs (104 atoms): 986 to 20,677 s each on 16 vCPUs (AMD EPYC, Intel Xeon).", "r²SCAN+rVV10 relaxations from both sides of the highest top, in VASP, 4 runs (104 atoms): 4,017 to 7,533 s each on 16 vCPUs (AMD EPYC, Intel Xeon).", "single points in r²SCAN+rVV10, in VASP, 9 runs (102 atoms): 634 to 928 s each on 16 vCPUs (AMD EPYC, Intel Xeon).", "r²SCAN+rVV10 vibrations of the gas in the held film, in VASP, 9 runs (104 atoms): 2,037 to 4,185 s each on 16 vCPUs (AMD EPYC, Intel Xeon).", "a search for the saddle at a top, in VASP, with no result as it passed its time limit: 28,804 s on 16 vCPUs (AMD EPYC).", "r²SCAN+rVV10 search for the saddle at a top, in VASP (104 atoms): 11,328 s on 32 vCPUs (AMD EPYC)."]}